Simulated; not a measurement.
{"formula": "Cs2SnCl6", "space_group": "Fm-3m", "property": "spin–orbit splittings at the band edges", "method": {"name": "r²SCAN with spin–orbit coupling", "program": "dft", "known_error": "In our tests on 11 semiconductors with no atom heavier than tellurium, r²SCAN's split-off energies were typically 5% under the measured ones (in Carrier and Wei, arXiv:cond-mat/0403409), while its gaps are usually too narrow, and its spin splittings have had only one test against measurement (Sakano et al., arXiv:1205.3005)."}, "notes": ["The bands, and so the gap, were made self-consistent with spin–orbit coupling, with no atom moved.", "The crystal has an inversion, which with time reversal keeps every level twofold, so no band's spins are split.", "The remaining notes are on the crystal's structure and ground state.", "The gap of a halide in r²SCAN+rVV10 is typically 25 to 35% too narrow, by our tests."], "values": {"r²SCAN_gap_without_the_coupling_eV": 3.09, "r²SCAN_gap_with_the_coupling_eV": 3.07, "valence_top_at": "Γ", "conduction_bottom_at": "Γ", "valence_split_off_energy_eV": 0.068, "valence_spin_splitting_meV": 0, "valence_spin_splitting_coefficient_α_eV_Å": 0, "conduction_spin_splitting_meV": 0, "conduction_spin_splitting_coefficient_α_eV_Å": 0}, "measured": ["Measured: band gap 3.9 eV (vacancy-ordered double perovskite).", "Measured: optical gap 4.39 eV (powder, UV-vis absorption edge)."], "structure": {"cell": {"a": 10.284}, "sites": [["Cs", "8c", 0.25, 0.25, 0.25], ["Sn", "4a", 0, 0, 0], ["Cl", "24e", 0.2384, 0, 0]], "relaxed_in": "r²SCAN+rVV10", "starting_structure": "a measured one from the Crystallography Open Database"}, "ground_state": {"method": "r²SCAN+rVV10", "program": "dft", "energy_above_hull_meV_per_atom": 0, "magnetic_order": "none"}, "notes_on_the_results": {"notes": ["Without the coupling, the valence edge at Γ is a threefold level. With it, the edge there is fourfold, counting spins, and a twofold level lies 68 meV lower, which is the split-off energy.", "Without the coupling, the conduction edge isn't a threefold level that lies clear of the other bands, so it gets no split-off energy."]}, "run_times": {"this_property": ["r²SCAN single point, 2 runs (9 atoms): 5 s (5×5×5 k-mesh) and 6 s (4×4×4 k-mesh) on 4 vCPUs (AMD EPYC).", "r²SCAN single point with band energies, 2 runs (9 atoms, 4×4×4 k-mesh): 7 s (bands at 2 k-points) and 10 s (bands at 20 k-points) on 4 vCPUs (AMD EPYC).", "r²SCAN+SOC single point with band energies (9 atoms, 4×4×4 k-mesh, with a search for the band edges over many further k-points): 5 s on 16 vCPUs (AMD EPYC).", "Together these used 3.2 vCPU-minutes."]}}